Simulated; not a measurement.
{"formula": "Na2Ag3Cl8", "space_group": "C2/m", "property": "Bader charges", "method": {"name": "r²SCAN+rVV10, with Bader's analysis of the density", "program": "our DFT code", "known_error": "In our tests on over 100 crystals, our DFT code's and VASP's mean charges of an element differed by 0.01 e in the median, and by about 0.3 e at most, in perchlorates, where our DFT code's match a calculation with all the electrons."}, "notes": ["Sites are numbered by element in the order of the structure's list, and are given only where an element's atoms differ by 0.05 e or more.", "A Bader charge is not an oxidation state: in a salt it's usually smaller, and in an alloy it also counts how the atoms share the space.", "Our own script averages the atoms' charges, and gives any maximum of the density on a bond between two like atoms of a non-metal or metalloid to those atoms.", "Electrons between the atoms, as in an electride, count as an atom's unless the density has a maximum there.", "The remaining notes are on the crystal's structure and ground state.", "Without a U, r²SCAN+rVV10 can turn an insulating oxide or halide with moments into a metal.", "r²SCAN+rVV10 can give a metal moments that are too large, or that the real one lacks, and can choose the wrong order."], "caution": "The crystal's structure or ground state is in some doubt; see the notes after the results.", "structure": {"cell": {"a": 13.396, "b": 7.166, "c": 6.941, "beta": 104.85}, "sites": [["Na", "4i", 0.2623, 0, 0.8308], ["Ag", "2a", 0, 0, 0], ["Ag", "4h", 0, 0.2527, 0.5], ["Cl", "4i", 0.1182, 0, 0.4425], ["Cl", "4i", 0.3782, 0, 0.5434], ["Cl", "8j", 0.1124, 0.2368, 0.9245]], "relaxed_in": "r²SCAN+rVV10", "starting_structure": "a calculated one from the Alexandria database"}, "values": {"mean_charges_e": {"Na": 0.89, "Ag": 0.84, "Cl": -0.54}, "charges_of_unlike_sites_e": {"Cl1": -0.5, "Cl2": -0.49, "Cl3": -0.58}, "mean_basin_volumes_Å3": {"Na": 9.8, "Ag": 16.9, "Cl": 30.7}}, "ground_state": {"method": "r²SCAN+rVV10", "program": "our DFT code", "energy_above_hull_meV_per_atom": 39, "magnetic_order": "antiferromagnetic", "kind_of_order_is_decided_in_this_method": false}, "notes_on_the_results": {"notes": ["The remaining notes are on the crystal's structure and ground state.", "The magnetic order is undecided, since the lowest states are too close to rank with confidence."]}, "run_times": {"this_property": ["Our DFT code, r²SCAN+rVV10 single point with Bader charges (26 atoms, 150 k-points, spin-polarised): 89 s on 16 vCPUs (Intel Xeon)."]}}